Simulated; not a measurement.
{"title": "A matched pair for the selective deposition of Rh: Rh(acac)₃, with aniline as the inhibitor, on Cu(111) and on Si₃N₄", "precursor": "Rh(acac)₃ [tris(acetylacetonato)rhodium]", "inhibitor": "aniline", "co-reactant": "H₂ [hydrogen]", "series": ["Selective deposition: each precursor, after aniline, on two surfaces. The first is bare Cu(111), and the second is amorphous Si₃N₄ with 4.3 NH₂ and 4.3 NH per nm²"], "method": "Plane-wave PAW DFT, on periodic slabs. Learned potentials quenched any glass and proposed the poses and paths, and r²SCAN+rVV10 refined the lowest, so it gives the structures, bond lengths and charges. The other functionals' energies are single points on those structures, with hybrids only where the slab has a gap. A lower pose or path may exist, and only a few sorts of first reaction were searched. On a layer those were up to three sorts at what is left of the surface, and one attack on the inhibitor.", "known_errors": "Such calculations failed our test of whether they predict a measured selectivity. A kinetic rule, which we fixed beforehand, turned their energies into a call of growth on one surface, on the other, or with no selectivity. It was right for 22 of 50 published cases (44%), where always saying “no selectivity” is right for 25. Of the 25 selective cases it got 6 and had 3 backwards, and it called 9 of the other 25 selective. Where all the functionals agreed it was right for 19 of 38. On 24 further cases it got 11, as does that same guess. This tests the slabs, the energies and that rule together, and says nothing of any one energy's accuracy. The simpler comparisons of rates that are given here weren't tested themselves, and neither they nor the methods' agreement should be read as a forecast of whether or where a film grows. Each surface is one small, ideal patch, which is taken to stay as it is. A rate is that of the most reactive site that was found, however scarce, so a face with few such sites can seem as reactive as one with many. Steps, grain boundaries, dirt, later reactions, the precursor's decomposition in the gas and the growth of nuclei are left out, so a ratio of first steps' rates isn't a film's selectivity. This method's transition states missed our check against measurements: r²SCAN+rVV10 put 18 of 19, mostly of small molecules on silicon and metals, lower against the gas than experiments do, and was off by 0.38 eV on average (76% of their mean size, or 3.7 decades in a rate at 250 °C), and rev-vdW-DF2 by 0.30 eV (59%). A second check judged r²SCAN+rVV10's mean errors by pass marks that we fixed beforehand. Its measurements are mostly of small molecules, and its desorptions mostly of weakly bound ones, near 200 K. The 55 free-energy barriers to desorption from metals were 22% off, mostly too high, which passes, but is no better than guessing one value for all (rev-vdW-DF2 was 30% off, mostly too low, and misses). Without Au and Ag r²SCAN+rVV10's error is 32%, which would miss. The 31 on bare oxides and graphite were 18% off, which passes (rev-vdW-DF2 was 29% off, and misses). The 20 prefactors of desorption were 1.5 decades off, mostly too high, which only just passes, but is no better than guessing one value for all. The 16 free-energy barriers to a first reaction on metals were 26% off, mostly too low, which misses (rev-vdW-DF2 was 26% off, mostly too low, and misses). The 14 free-energy barriers to a layer's decomposition on metals were 51% off, mostly too high, which misses, and is no better than guessing one value for all (rev-vdW-DF2 was 50% off, and misses). The worst was four times too high, in a perfect layer that left its fragments no free site, and 3 more layers gave no value. The 10 chances that a precursor reacts at a collision were 4.2 decades off, too high in 8, which misses, and is no better than guessing one value for all (rev-vdW-DF2 was 4.0 decades off, too high in 8, and misses). About half of those references are our estimates from the dose that saturates a face, whereas the calculation is for its best site. The 12 chances that H₂ or CH₄ reacts at a collision with a metal were 1.6 decades off, too high in 12, which passes (rev-vdW-DF2 was 1.0 decades off, too high in 10, and passes). The 43 full layers' densities were 27% off, which misses. On metals the outcome was right for 42 of 43 molecules that react on heating, and 18 of 27 that leave whole, which misses. Another 5 of its slowest cases hadn't ended. No rate was checked for a precursor of Mo, Ru or Hf, on a native oxide, or for any precursor on a layer. The Si₃N₄ slab isn't in its lowest form. The values here count from the slab as it was prepared, unless they say otherwise.", "definitions": "Energies are electronic ones, in eV, with no zero-point term. A binding energy, a top and a reaction energy count from the surface and the molecule apart, and are negative where they lie lower. A reaction's top is its highest saddle, or what stands in for one, and its products may lie higher still. Its barrier is that top above the whole molecule's bound state, as it's given. No barrier was searched between that state and the gas or a path's start, so the desorption barrier is taken as the binding's size. A reaction's values are those of the site where its path was followed, and its product may lie lower at another. A table of the fastest reaction's rates takes each method's own fastest at each temperature. But on a layer each reaction's way in from the gas was followed too, and gives the top where it's the harder step. A layer's loss counts from the intact layer, with any co-reactant apart. It's that of one of the better-held molecules, so a weaker one may go sooner, and the last ones later. A method that has no value for it is given r²SCAN+rVV10's in the fates. Those and the uptakes are a freshly dosed layer's, before any co-reactant. A star marks what is bound to the surface, and ·H a molecule or ligand that has taken up a hydrogen.", "rates": {"about": "Rates are by transition-state theory, from each named method's energies on r²SCAN+rVV10's structures, with a value for each temperature. The spread is the range of the methods' logarithms. rev-vdW-DF2 and optB88-vdW are close kin, so their agreement shows little. Gases are ideal, with their translation, rigid rotation, symmetry number and spin. Calculated vibrations are r²SCAN+rVV10's harmonic ones, of the whole molecule and of the surface's light atoms that it engages. A small imaginary one counts as real, and any under 50 cm⁻¹ is raised to that. Vibrations from the clean face are r²SCAN+rVV10's harmonic ones for the same sort of state without the inhibitor, so they leave out any entropy that crowding takes. Estimated vibrations come from a rule of ours, which turns a gas's rigid motions into soft vibrations and is fitted to calculated ones, so their prefactors are only typical ones. On 919 calculated states, most of them outside that fit, it misses the free energy's thermal part by 12% on average (about 13-fold in a rate at 280 °C), and by far more with bulky ligands, so it's shifted to match a like calculated state where there is one. Every site is taken to cover 0.2 nm², to match the calculated one, to ignore its neighbours and to trap each molecule that strikes it while it's empty. Desorption follows from that by detailed balance. “At once” marks a constant over kT/h, about 10¹³ s⁻¹, where this theory fails and no spread is given. A reaction's rate is how fast an unreacted site is converted for good, if that were its only reaction. A product can fall back until its by-product leaves, or until a further step uses it up, which is assumed to take a second. Only the time that a site spends unreacted is counted, so a rate can exceed that step's. A layer's group that leaves as a molecule counts as lost only once it's in the gas. An H atom that splits off an arriving molecule on a metal is assumed not to return. The rate includes the wait for a molecule, so it can't exceed the collisions, and methods that all reach that limit may still differ on the barrier. Tunnelling, other conformers and a weakly bound molecule's free gliding are left out, so the spread isn't the whole error. These are single steps on an ideal face, and not rates of growth.", "celsius": [150, 250, 350], "pressures_Pa": {"precursor": 10, "inhibitor": 100, "co-reactant": 100}}, "surfaces": {"Cu(111)": {"is": "bare Cu(111)", "work_function_eV": {"r²SCAN+rVV10": 4.94}}, "Si₃N₄": {"is": "amorphous Si₃N₄ with 4.3 NH₂ and 4.3 NH per nm²", "note": "This is one patch of 1.2 nm² of one glass, whose sites differ from each other and from other patches'. Its top has tetrahedra that share an edge, which may be unusually reactive.", "slab's_band_edges_from_the_vacuum_eV": {"r²SCAN+rVV10": {"highest_filled": -4.53, "lowest_empty": -0.76}, "HSE06-D3(BJ)": {"highest_filled": -5.15, "lowest_empty": -0.75}}}}, "precursor_on_the_clean_surfaces": {"Cu(111)": {"cell": "1.48 nm², 108 atoms before the gas, 3×3 k-points and 540 eV", "doubts": ["Some of these results are doubtful; see the notes after them."], "whole_molecule": {"held_by": "no bond or hydrogen bond, going by distances", "shortest_distances_Å": {"its H to the face's Cu": 2.32}, "bader_charge_of_the_bound_molecule_e": -0.07, "binding_energy_eV": {"r²SCAN+rVV10": -0.95, "rev-vdW-DF2": -0.49, "optB88-vdW": -0.8, "spread": "0.46 eV (48%)"}, "vibrations": "calculated", "desorption": {"log10_prefactor_per_second_at_250_C": 19.3, "log10_rate_constant_per_second": {"r²SCAN+rVV10": [8.5, 10.5, 11.9], "rev-vdW-DF2": ["at once", "at once", "at once"], "optB88-vdW": [10.2, 11.9, 13.1]}}}, "fastest_reaction_by_r²SCAN+rVV10_at_250_C": {"equation": "Rh(acac)₃ → C₁₅H₂₀O₆Rh* + H*, by C–H scission", "doubts": ["Some of these results are doubtful; see the notes after them."], "sort": "scission of one of its C–H bonds", "lengths_at_its_top_Å": {"C–H, parting": 1.54}, "bader_charge_of_the_gas's_atoms_at_its_end_e": -0.8, "barrier_eV": {"r²SCAN+rVV10": 0.63, "rev-vdW-DF2": 0.88, "optB88-vdW": 1.02, "spread": "0.39 eV (62%)"}, "top_eV": {"r²SCAN+rVV10": -0.32, "rev-vdW-DF2": 0.39, "optB88-vdW": 0.22, "spread": "0.71 eV (222%)"}, "reaction_energy_eV": {"r²SCAN+rVV10": -1.14, "rev-vdW-DF2": -0.31, "optB88-vdW": -0.52, "spread": "0.83 eV (73%)"}, "vibrations": "calculated", "log10_prefactor_per_second_at_250_C": 12.2, "notes_on_the_results": {"doubts": ["By r²SCAN+rVV10 at 250 °C its H could return within a second, so its rate holds only if that H is carried off."]}}, "log10_rate_of_the_fastest_reaction_per_site_per_second": {"r²SCAN+rVV10": [2.4, 1.3, 0.6], "rev-vdW-DF2": [-6.1, -5.6, -5.2], "optB88-vdW": [-4.1, -3.9, -3.8], "spread": [8.5, 6.9, 5.8]}, "other_reactions": [{"equation": "Rh(acac)₃ → Rh(acac)₂* + acac*", "doubts": ["Some of these results are doubtful; see the notes after them."], "r²SCAN+rVV10": {"reaction_energy_eV": -2.52}, "notes_on_the_results": {"doubts": ["Its reaction energy is that of a lower form of the product, to which no way was calculated."]}}], "notes_on_the_results": {"doubts": ["The lowest pose, at -1.90 eV in r²SCAN+rVV10, has one of the molecule's own bonds open. It isn't taken as the bound molecule, as a reaction's path opens such a bond on its way. That can be easy, and a molecule that settles in that pose is held more firmly, and may face higher barriers, than is given."]}}, "Si₃N₄": {"cell": "2.33 nm², 210 atoms before the gas, 1×1 k-points and 540 eV", "whole_molecule": {"held_by": "1 hydrogen bond between its O and the face's H", "shortest_distances_Å": {"its O to the face's H": 2.22}, "bader_charge_of_the_bound_molecule_e": -0.02, "binding_energy_eV": {"r²SCAN+rVV10": -1.1, "rev-vdW-DF2": -0.93, "optB88-vdW": -1.24, "HSE06-D3(BJ)": -1.22, "ωB97M-V": -1.19, "spread": "0.31 eV (28%)"}, "vibrations": "calculated", "desorption": {"log10_prefactor_per_second_at_250_C": 19.3, "log10_rate_constant_per_second": {"r²SCAN+rVV10": [7.5, 9.8, 11.3], "rev-vdW-DF2": [9.6, 11.5, 12.7], "optB88-vdW": [5.8, 8.4, 10.1], "HSE06-D3(BJ)": [6.0, 8.6, 10.3], "ωB97M-V": [6.4, 8.9, 10.6], "spread": [3.8, 3.1, 2.6]}}}, "fastest_reaction_by_r²SCAN+rVV10_at_250_C": {"equation": "N–H* + Rh(acac)₃ → N–Rh(acac)₂* + Hacac", "sort": "exchange of its acac with the face's N–H", "lengths_at_its_top_Å": {"N–H, parting": 1.01, "H–O, forming": 3.1, "Rh–N, forming": 2.79}, "barrier_eV": {"r²SCAN+rVV10": 1.66, "rev-vdW-DF2": 1.58, "optB88-vdW": 1.53, "HSE06-D3(BJ)": 1.7, "ωB97M-V": 1.64, "spread": "0.17 eV (10%)"}, "top_eV": {"r²SCAN+rVV10": 0.56, "rev-vdW-DF2": 0.65, "optB88-vdW": 0.29, "HSE06-D3(BJ)": 0.47, "ωB97M-V": 0.46, "spread": "0.36 eV (64%)"}, "reaction_energy_with_the_by_product_in_the_gas_eV": {"r²SCAN+rVV10": 1.22, "rev-vdW-DF2": 1.09, "optB88-vdW": 0.91, "HSE06-D3(BJ)": 0.97, "ωB97M-V": 1.15, "spread": "0.31 eV (25%)"}, "desorption_barrier_of_the_by_product_eV": {"r²SCAN+rVV10": 1.35, "rev-vdW-DF2": 1.12, "optB88-vdW": 1.31, "HSE06-D3(BJ)": 1.26, "ωB97M-V": 1.46, "spread": "0.34 eV (25%)"}, "vibrations": "calculated", "log10_prefactor_per_second_at_250_C": 12.3, "notes_on_the_results": {"doubts": ["A path with a saddle 0.23 eV lower was passed over, for its poorer product or its other stages."]}}, "log10_rate_of_the_fastest_reaction_per_site_per_second": {"r²SCAN+rVV10": [-11.2, -9.3, -8.2], "rev-vdW-DF2": [-11.7, -10.1, -9.0], "optB88-vdW": [-7.7, -6.6, -6.0], "HSE06-D3(BJ)": [-9.6, -8.4, -7.5], "ωB97M-V": [-10.4, -8.4, -7.4], "spread": [4.0, 3.5, 3.0]}}}, "inhibitor_on_the_clean_surfaces": {"Cu(111)": {"cell": "0.88 nm², 64 atoms before the gas, 4×4 k-points and 510 eV", "whole_molecule": {"held_by": "1 bond between its N and the face's Cu", "shortest_distances_Å": {"its N to the face's Cu": 2.21}, "bader_charge_of_the_bound_molecule_e": 0.06, "binding_energy_eV": {"r²SCAN+rVV10": -1.18, "rev-vdW-DF2": -0.86, "optB88-vdW": -0.96, "spread": "0.32 eV (27%)"}, "vibrations": "calculated", "desorption": {"log10_prefactor_per_second_at_250_C": 17.2, "log10_rate_constant_per_second": {"r²SCAN+rVV10": [4.3, 6.8, 8.4], "rev-vdW-DF2": [8.1, 9.8, 11.0], "optB88-vdW": [6.9, 8.9, 10.2], "spread": [3.8, 3.0, 2.6]}}}, "fastest_reaction_by_r²SCAN+rVV10_at_250_C": {"equation": "aniline → NHPh* + H*, by N–H scission", "doubts": ["Some of these results are doubtful; see the notes after them."], "sort": "scission of its N–H bond", "lengths_at_its_top_Å": {"N–H, parting": 1.62}, "bader_charge_of_the_gas's_atoms_at_its_end_e": -0.78, "barrier_eV": {"r²SCAN+rVV10": 1.25, "rev-vdW-DF2": 1.4, "optB88-vdW": 1.56, "spread": "0.31 eV (25%)"}, "top_eV": {"r²SCAN+rVV10": 0.07, "rev-vdW-DF2": 0.54, "optB88-vdW": 0.6, "spread": "0.53 eV"}, "vibrations": "calculated", "log10_prefactor_per_second_at_250_C": 12.5, "notes_on_the_results": {"doubts": ["By r²SCAN+rVV10 at 250 °C its H could return within a second, so its rate holds only if that H is carried off.", "Its reaction energy is that of a lower form of the product, to which no way was calculated."]}}, "log10_rate_of_the_fastest_reaction_per_site_per_second": {"r²SCAN+rVV10": [0.6, 1.4, 1.3], "rev-vdW-DF2": [-3.9, -3.1, -2.5], "optB88-vdW": [-4.7, -3.7, -3.0], "spread": [5.3, 5.1, 4.3]}, "other_reactions": [{"equation": "aniline → C₆H₆N* + H*, by C–H scission"}]}, "Si₃N₄": {"cell": "1.16 nm², 105 atoms before the gas, 1×1 k-points and 510 eV", "whole_molecule": {"held_by": "1 hydrogen bond between its H and the face's N", "shortest_distances_Å": {"its H to the face's N": 2.11}, "bader_charge_of_the_bound_molecule_e": -0.02, "binding_energy_eV": {"r²SCAN+rVV10": -0.89, "rev-vdW-DF2": -0.82, "optB88-vdW": -0.97, "HSE06-D3(BJ)": -0.98, "ωB97M-V": -0.91, "spread": "0.16 eV (18%)"}, "vibrations": "calculated", "desorption": {"log10_prefactor_per_second_at_250_C": 17.1, "log10_rate_constant_per_second": {"r²SCAN+rVV10": [7.8, 9.6, 10.8], "rev-vdW-DF2": [8.7, 10.3, 11.4], "optB88-vdW": [6.8, 8.8, 10.1], "HSE06-D3(BJ)": [6.8, 8.8, 10.1], "ωB97M-V": [7.6, 9.4, 10.7], "spread": [1.9, 1.5, 1.3]}}}, "fastest_reaction_by_r²SCAN+rVV10_at_250_C": {"equation": "aniline → NHPh* + H*, by N–H scission, opening one of the face's Si–N bonds", "sort": "scission of its N–H bond", "lengths_at_its_top_Å": {"N–H, parting": 1.36, "N–Si, parting": 1.89, "H–N, forming": 1.26, "N–Si, forming": 2.05}, "bader_charge_of_the_gas's_atoms_at_its_end_e": -0.46, "barrier_eV": {"r²SCAN+rVV10": 1.58, "rev-vdW-DF2": 1.53, "optB88-vdW": 1.59, "HSE06-D3(BJ)": 1.59, "ωB97M-V": 1.71, "spread": "0.18 eV (11%)"}, "top_eV": {"r²SCAN+rVV10": 0.69, "rev-vdW-DF2": 0.71, "optB88-vdW": 0.62, "HSE06-D3(BJ)": 0.61, "ωB97M-V": 0.8, "spread": "0.19 eV (28%)"}, "vibrations": "calculated", "log10_prefactor_per_second_at_250_C": 11.9}, "log10_rate_of_the_fastest_reaction_per_site_per_second": {"r²SCAN+rVV10": [-8.0, -6.9, -7.6], "rev-vdW-DF2": [-8.3, -7.6, -8.0], "optB88-vdW": [-7.1, -6.1, -6.9], "HSE06-D3(BJ)": [-7.1, -6.0, -6.8], "ωB97M-V": [-9.3, -7.6, -7.5], "spread": [2.2, 1.6, 1.2]}, "other_reactions": [{"equation": "NH₂* + aniline → NHPh* + NH₃", "r²SCAN+rVV10": {"reaction_energy_with_the_by_product_in_the_gas_eV": -0.27}}]}}, "inhibitor_layers": {"Cu(111)": {"form": "a layer of C₆H₆N from aniline, held by N–Cu bonds (aniline → C₆H₆N* + ½ H₂)", "height_Å": 6.4, "bonds_to_the_face": {"N–Cu": {"for_each_molecule": 2.0, "mean_Å": 2.04}}, "share_of_the_face_hidden_from_above": 1.0, "widest_opening_from_above_Å": 0.1, "widest_opening_with_one_missing_Å": 1.8, "energy_of_adding_the_first_eV": {"r²SCAN+rVV10": -0.46, "rev-vdW-DF2": -0.1, "optB88-vdW": -0.18, "spread": "0.36 eV (78%)"}, "notes_on_the_results": {"doubts": ["At 200 °C, with the inhibitor at 100 Pa and what it gives off at 0.1 Pa, this layer's free energy is about 1.2 eV a cell above that of the clean face, by r²SCAN+rVV10 and a lone molecule's thermal terms. So it would fill only with more of the inhibitor, or less of that gas."]}}, "Si₃N₄": {"no_layer": "No layer was built, since by r²SCAN+rVV10 the whole molecule leaves within a second even at 100 °C, and no reaction that was found would leave a lasting product within an hour at 1 kPa and up to 400 °C."}}, "precursor_on_a_full_layer": {"Cu(111)": {"note": "These take the layer as given, though r²SCAN+rVV10 doesn't show it to stay at 350 °C.", "cell": "1.48 nm², with 212 atoms in the slab and its layer, 2×2 k-points and a cutoff of 540 eV", "whole_molecule": {"held_by": "no bond or hydrogen bond, going by distances", "shortest_distances_Å": {"its C to an inhibitor's H": 2.6}, "height_of_its_Rh_above_the_undisturbed_layer's_highest_heavy_atom_Å": 4.6, "bader_charge_of_the_bound_molecule_e": -0.01, "binding_energy_eV": {"r²SCAN+rVV10": -0.62, "rev-vdW-DF2": -0.53, "optB88-vdW": -0.83, "spread": "0.30 eV (48%)"}, "vibrations": "estimated", "desorption": {"log10_rate_constant_per_second": {"r²SCAN+rVV10": [12.8, "at once", "at once"], "rev-vdW-DF2": ["at once", "at once", "at once"], "optB88-vdW": [10.2, 11.9, 13.0]}}}, "fastest_reaction_by_r²SCAN+rVV10_at_250_C": {"equation": "Rh(acac)₃ → Rh(acac)₂* + acac*", "doubts": ["Its way in between the inhibitors wasn't followed all the way from the gas, and may have a higher point.", "Some of these results are doubtful; see the notes after them."], "sort": "scission of its Rh–acac bond", "lengths_at_its_top_Å": {"Rh–O, parting": 2.03}, "vibrations": "from the clean face and estimated", "log10_prefactor_per_second_at_250_C": 12.0, "notes_on_the_results": {"doubts": ["By r²SCAN+rVV10 at 250 °C its product mostly falls back, so its rate rests on the assumed further step, and would be higher if that is quicker.", "Its saddle wasn't followed down to the reactants and the products.", "Its product has a RhC₁₀H₁₄O₄ with no bond to the face or the layer. Whether that would stay wasn't calculated.", "The search drew one of the face's own Cu atoms 6.4 Å up, and the energies include that. No barrier to that was calculated.", "The search drew one of the face's own Cu atoms 6.7 Å up in the products, and the energies include that. No barrier to that was calculated."]}}, "log10_rate_of_the_fastest_reaction_per_site_per_second": {"r²SCAN+rVV10": [-31.6, -28.8, -24.7], "rev-vdW-DF2": [-30.1, -25.0, -21.5], "optB88-vdW": [-23.0, -20.3, -17.5], "spread": [8.6, 8.5, 7.2]}}}, "precursor_on_a_layer_with_one_molecule_missing": {"Cu(111)": {"note": "These take the layer as given, though r²SCAN+rVV10 doesn't show it to stay at 350 °C.", "cell": "1.48 nm², with 199 atoms in the slab and its layer, 2×2 k-points and a cutoff of 540 eV", "whole_molecule": {"held_by": "no bond or hydrogen bond, going by distances", "shortest_distances_Å": {"its O to an inhibitor's H": 2.31}, "height_of_its_Rh_above_the_undisturbed_layer's_highest_heavy_atom_Å": 4.1, "bader_charge_of_the_bound_molecule_e": 0.0, "binding_energy_eV": {"r²SCAN+rVV10": -0.77, "rev-vdW-DF2": -0.68, "optB88-vdW": -1.03, "spread": "0.35 eV (45%)"}, "vibrations": "estimated", "desorption": {"log10_prefactor_per_second_at_250_C": 18.8, "log10_rate_constant_per_second": {"r²SCAN+rVV10": [11.0, 12.5, "at once"], "rev-vdW-DF2": [12.0, "at once", "at once"], "optB88-vdW": [7.8, 10.0, 11.4], "spread": [4.2, null, null]}}}, "fastest_reaction_by_r²SCAN+rVV10_at_250_C": {"equation": "Rh(acac)₃ → C₁₅H₂₀O₆Rh* + H*, by C–H scission", "doubts": ["Some of these results are doubtful; see the notes after them."], "sort": "scission of one of its C–H bonds", "lengths_at_its_top_Å": {"C–H, parting": 1.94}, "barrier_eV": {"r²SCAN+rVV10": 2.34, "rev-vdW-DF2": 2.52, "optB88-vdW": 2.44, "spread": "0.18 eV (8%)"}, "vibrations": "from the clean face and estimated", "log10_prefactor_per_second_at_250_C": 11.8, "notes_on_the_results": {"doubts": ["By r²SCAN+rVV10 at 250 °C its H could return within a second, so its rate holds only if that H is carried off.", "Its product has a RhC₁₅H₂₀O₆ with no bond to the face or the layer. Whether that would stay wasn't calculated."]}}, "log10_rate_of_the_fastest_reaction_per_site_per_second": {"r²SCAN+rVV10": [-20.1, -16.9, -14.7], "rev-vdW-DF2": [-23.4, -19.5, -16.9], "optB88-vdW": [-18.2, -15.3, -13.4], "spread": [5.2, 4.2, 3.5]}}}, "comparison": {"about": "These are calculated steps on ideal slabs, and no forecast of whether or where a film grows, even where the methods agree. A rule that we built on such steps called 22 of 50 published cases of selective deposition rightly (44%), where always saying “no selectivity” gets 25. What follows comes from the same states as the rates above. The precursor's uptake is how often an empty site gains it for at least a second. Where the bound molecule stays that long, every collision is assumed to count, less any that a calculated saddle before that state turns back. Otherwise it's the collisions times the chance of its likeliest reaction that leaves its central atom there. It has a range where a product can fall back or carry that atom off, or where the whole molecule, if it ignored its neighbours, would fill most sites but leaves within a second, as the further step that uses that state up takes a second or no time. Where r²SCAN+rVV10 has a by-product leave within that second, its calculated exit is the further step, and gives no range. By our own criterion the inhibitor stays where a lone molecule takes the layer's form within 100 s at 100 Pa, and then can't return to the gas within a second. A form that loses an H to a metal, or an acidic one to a bare metallic nitride's N or a metal's adsorbed O (whose hop to the metal is assumed), stays instead unless it's over 0.2 eV uphill in free energy, with that H adsorbed or gone as H₂ at 0.1 Pa, and always where we lack the H's energy. The layer is then taken to be complete, unless heat removes one of its molecules, or takes one over the top of a scission on a metal (other than a β hydrogen's), within a second, which may only thin it, and the precursor then has no rate. Nor has it where a form that wouldn't last crosses such a top, or loses one of two fragments other than H, sooner than it returns to the gas. Otherwise, where no form stays the surface is taken to be clean, though a few molecules may still break there, and where only another form does, whose layer wasn't calculated, the precursor has no rate. A layer is full by our own cut-off on what a further molecule gains, and a missing molecule's site is as it was before the inhibitor came. Further bonds, cross-links and reactions of a molecule's leftover ligands are left out, and only a few sorts of loss were searched. A form that has given off a by-product is assumed not to return, though on a hydroxylated oxide it might, by taking a neighbouring OH's proton.", "the_inhibitor's_fate": {"Cu(111)": {"note": "These leave out its decomposition, which has no calculated rate.", "r²SCAN+rVV10": ["stays but may not fill its layer", "stays only if its by-product can't return", "doesn't stay"], "rev-vdW-DF2": ["doesn't stay", "doesn't stay", "doesn't stay"], "optB88-vdW": ["doesn't stay", "doesn't stay", "doesn't stay"]}, "Si₃N₄": {"r²SCAN+rVV10": ["reacts too slowly to stay", "reacts too slowly to stay", "reacts too slowly to stay"], "rev-vdW-DF2": ["reacts too slowly to stay", "reacts too slowly to stay", "reacts too slowly to stay"], "optB88-vdW": ["reacts too slowly to stay", "reacts too slowly to stay", "reacts too slowly to stay"], "HSE06-D3(BJ)": ["reacts too slowly to stay", "reacts too slowly to stay", "reacts too slowly to stay"], "ωB97M-V": ["reacts too slowly to stay", "reacts too slowly to stay", "reacts too slowly to stay"]}}, "log10_of_the_precursor's_uptake_on_Cu(111)_over_that_on_Si₃N₄": {"without the inhibitor": {"r²SCAN+rVV10": [13.6, 10.6, 8.9], "rev-vdW-DF2": [5.6, 4.5, 3.8], "optB88-vdW": [3.6, 2.7, 2.3], "spread": [10.0, 7.9, 6.6]}}, "at_250_C": {"the inhibitor": "By r²SCAN+rVV10, on Cu(111) the inhibitor stays only if its by-product can't return, and on Si₃N₄ it reacts too slowly to stay. On Cu(111) the layer's form lasts only if the H that it loses is carried off. On Cu(111) the full layer's free energy is about 1.7 eV a cell above that of the clean face, with its by-product at 0.1 Pa, so it may not fill. On Cu(111) no rate is given for the layer's loss by heat or H₂. By rev-vdW-DF2 and optB88-vdW, on Cu(111) it doesn't stay.", "without the inhibitor": "By r²SCAN+rVV10, on Cu(111) the precursor is taken up by reacting (Rh(acac)₃ → C₁₅H₂₀O₆Rh* + H*, by C–H scission), at about 10^1 s⁻¹. On Cu(111) that holds only if the H that it loses doesn't return. On Si₃N₄ the precursor is taken up by reacting (N–H* + Rh(acac)₃ → N–Rh(acac)₂* + Hacac), at about 10^-9 s⁻¹. On Si₃N₄ that reaction may have an easier way than the one that is given, so the rate may be too low. Its calculated uptake is at least tenfold faster on Cu(111) by all 3 methods. It's under 10^-4 s⁻¹ on both by rev-vdW-DF2."}}, "run_times": {"about": "Measured hours of all the calculations that this pair draws on, most of which other records share. A card is a GPU.", "programs": ["dft", "dft", "PET-MAD-S 1.6.0", "dft-python", "simple-dftd3 1.7"], "r²SCAN+rVV10": {"core_hours": 3552.86}, "rev-vdW-DF2": {"core_hours": 312.91}, "optB88-vdW": {"core_hours": 335.28}, "HSE06-D3(BJ)": {"core_hours": 20.68, "card_hours": 0.05}, "ωB97M-V": {"core_hours": 118.02, "card_hours": 0.1}, "searches, and other runs": {"core_hours": 999.48, "card_hours": 0.33}}}